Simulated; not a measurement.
{"formula": "Mg2RuGa3", "space_group": "P6_3/mmc", "property": "optical response and colour of a metal", "method": {"name": "r²SCAN", "program": "dft", "known_error": "In our tests on 21 metals, its reflectance near 633 nm missed the measured one by 4 percentage points in the median, but by 19 to 28 in copper, TiN and AuAl₂, and in an earlier test by 38 in VN."}, "notes": ["The spectrum is that of independent particles, without local fields or spin–orbit coupling. The free electrons' damping isn't calculated, but taken as 0.1 eV. The transitions between bands are smeared by 0.1 eV, and their lifetimes, which would smooth peaks and dips, are left out.", "A reflectance is a flat surface's at normal incidence, and the colour is that of its mirror reflection in daylight. They and ε are means over polarisations. The film is free-standing and has that mean ε, and the sunlight is AM1.5G. The sphere is far smaller than the wavelength, and a value for a range is a mean over photon energy.", "These are the figures of the magnetic order that is given, and can change much with that order. The plasma energy and colour can be far off if the moments are false.", "The lowest plasmon is taken as the first energy at which ε₁ rises through zero with an ε₂ under 2, or under 5 if that zero is sharp. The strongest peak of energy loss can lie far higher. Over 8 eV ε₁ often grazes zero, so the plasmon can be many eV wide, and another zero could have counted. Its energy hasn't been tested against measurement."], "caution": "The crystal's structure or ground state is in some doubt; see the notes after the results.", "structure": {"cell": {"a": 5.208, "c": 8.437}, "sites": [["Mg", "4f", "1/3", "2/3", 0.0449], ["Ru", "2a", 0, 0, 0], ["Ga", "6h", 0.8343, 0.6686, 0.25]], "relaxed_in": "r²SCAN", "starting_structure": "a calculated one from the Alexandria database"}, "values": {"unscreened_plasma_energy_of_free_electrons_eV": 4.21, "least_unscreened_plasma_energy_over_polarisations_eV": 3.64, "polarisation_of_plasmon_and_onset": "along c", "lowest_plasmon_eV": 15.35, "interband_onset_eV": null, "reflectance_percent": {"450 nm": 49, "550 nm": 52, "633 nm": 55, "650 nm": 55}, "permittivity_at_633_nm": {"ε1": 3.1, "ε2": 22}, "interband_ε2": {"0.5 eV": 41, "0.75 eV": 22, "1 eV": 40, "1.25 eV": 26, "1.5 eV": 21, "2 eV": 21, "3 eV": 19, "5 eV": 12}, "colour_CIELAB": {"L*": 78, "a*": 0, "b*": 3, "C*": 3}, "sunlight_absorbed_by_an_opaque_piece_percent": 43, "daylight_through_a_10_nm_film_percent": 22, "width_of_hyperbolic_range_eV": 0.0, "absorption_of_a_small_sphere_in_water_um2_per_um3": {"400 to 700 nm": 13, "700 to 1350 nm": 4.8}, "mean_interband_ε2_from_800_to_2500_nm": 28}, "ground_state": {"method": "r²SCAN", "program": "dft", "energy_above_hull_meV_per_atom": 48, "magnetic_order": "ferromagnetic"}, "notes_on_the_results": {"notes": ["The free electrons' plasma energy is 4.21 eV (3.6 across c and 5.2 along c). The plasmon is given for light polarised along c, where the crystal conducts best. That polarisation's ε₁ first rises through zero at 0.79 eV, but with an ε₂ of 25 that is too damped to count as a plasmon. The lowest zero that is sharp, or has little loss, is the plasmon at 15.35 eV.", "Up to 8 eV, the mean ε₂ of the transitions between bands has a local peak of 40 at 1.0 eV. For light polarised along c, the ε₂ of the transitions between bands is already over 1 at 0.3 eV, the lowest energy that is looked at, so no onset is given. A clear window, in which it stays under 1 just above the plasmon, is looked for only where the plasmon lies under 5 eV.", "At 633 nm, by axis, ε is 7.2 + 24i across c and −5.2 + 17i along c. Depending on the polarisation, it reflects 53% across c and 58% along c, a contrast of 5 points.", "The absorption of a small sphere of it in water has no strong, clear peak between 0.5 and 5 eV, but rises to 45 μm² per μm³ by 5 eV. The sphere's plasmon needs ε₁ near −3.5 and a small ε₂.", "From 1.02 eV to 2.94 eV, ε₁ is negative for one polarisation and positive for another, and that is the widest of several such stretches. But to count as hyperbolic it has to be larger in size than ε₂ in both, and no such range is 0.05 eV wide. Within that stretch it comes nearest at 1.49 eV, where ε is 11 + 19i across c and −15 + 26i along c.", "The remaining notes are on the crystal's structure and ground state.", "The crystal lies 48 meV per atom above another structure of this formula, one built by analogy with a form of Mg₂MnGa₃, in space group Cmcm.", "DFT often gives a metal weak moments that the real one lacks, so this one's may not be real."]}, "run_times": {"this_property": ["r²SCAN single point with independent-particle optics (12 atoms, 600 k-points, 148 bands, k·p interpolation between the k-points, spin-polarised): 69 s on 16 vCPUs (Intel Xeon)."]}}